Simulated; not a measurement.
{"formula": "CsNaSiS3", "space_group": "P-1", "property": "effective masses", "method": {"name": "r²SCAN+rVV10 without spin–orbit coupling or phonons, as the bare bands' conductivity masses, averaged over each edge's carriers at 300 K", "program": "The DFT code and BoltzTraP2 26.3.1", "known_error": "We have no test on bands as narrow as its holes', whose masses depend strongly on the functional, and whose real carriers often hop as small polarons, while in our tests the electrons' masses of 12 semiconductors were 8% off HSE06's."}, "notes": ["A carrier's mass is the harmonic mean over directions.", "The distance to the next band is the least at one k-point, among the states within 0.1 eV of the edge.", "Coordinates of k are in the reciprocal axes of the conventional cell.", "The remaining notes are on the crystal's structure and ground state.", "The gap in r²SCAN+rVV10 is typically 20 to 30% too narrow, by our tests."], "caution": "The crystal's structure or ground state is in some doubt; see the notes after the results.", "values": {"electron_mass_mₑ": 2.1, "electron_masses_by_direction_mₑ": {"at 26° from [10−1]": 1.1, "at 4° from [111]": 2.8, "at 17° from [01−1]": 4.7}, "electron_density_of_states_mass_mₑ": 3.2, "effective_density_of_conduction_states_at_300_K_per_cm3": 1.4e+20, "conduction_bottom_at": "near k = (0.41, 0.64, 0.3)", "distance_to_the_next_conduction_band_eV": 0.44, "hole_mass_mₑ": 3.5, "hole_masses_by_direction_mₑ": {"at 6° from [11−1]": 2.0, "at 20° from [1−1−1]": 3.5, "at 18° from [101]": 11}, "hole_density_of_states_mass_mₑ": 6.5, "effective_density_of_valence_states_at_300_K_per_cm3": 4.2e+20, "valence_top_at": "near k = (0.16, −0.09, 0.21)", "distance_to_the_next_valence_band_eV": 0.02}, "structure": {"cell": {"a": 7.091, "b": 7.195, "c": 7.298, "alpha": 84.17, "beta": 77.81, "gamma": 64.22}, "sites": [["Cs", "2i", 0.2199, 0.4203, 0.1923], ["Na", "2i", 0.4379, 0.7878, 0.3903], ["Si", "2i", 0.1385, 0.9313, 0.8093], ["S", "2i", 0.2052, 0.1357, 0.6174], ["S", "2i", 0.2073, 0.9526, 0.0856], ["S", "2i", 0.2745, 0.6269, 0.7231]], "relaxed_in": "r²SCAN+rVV10", "starting_structure": "a calculated one from the Open Quantum Materials Database"}, "ground_state": {"method": "r²SCAN+rVV10", "program": "dft", "energy_above_hull_meV_per_atom": 13, "magnetic_order": "none"}, "notes_on_the_results": {"notes": ["The remaining notes are on the crystal's structure and ground state.", "The crystal's relaxation moved far from the starting structure."]}, "run_times": {"this_property": ["r²SCAN+rVV10 single point with band energies, 5 runs (12 atoms, 36 k-points): from 9 s (bands at 91 k-points) to 22 s (bands at 320 k-points) on 16 vCPUs, summing to 79 s.", "r²SCAN+rVV10 single point with band energies (12 atoms, 36 k-points, bands at 2 k-points): 6 s on 4 vCPUs (AMD EPYC).", "BoltzTraP2, band interpolation and Boltzmann transport (12 atoms, 6 bands, 599 irreducible k-points): 9 s on 4 vCPUs (AMD EPYC).", "Together these used 22 vCPU-minutes."]}}